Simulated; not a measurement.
{"formula": "SbAsO3", "space_group": "P2_1/c", "property": "Seebeck coefficient against doping and temperature", "of": {"carriers": "holes"}, "method": {"name": "Boltzmann equation at a constant relaxation time, on HSE06's bands with spin–orbit coupling, as our own script fitted them to its levels and r²SCAN's", "program": "The DFT code and BoltzTraP2 26.3.1", "known_error": "In our only tests with gaps over 1 eV in r²SCAN, on three oxides and TiCoSb, whose gaps reach 2.2 eV, it fell short of all 14 measured coefficients, typically by a third. Our checks add no k-points between the lines that a note describes, so a value can occasionally be off by several times what they show, above all where many bands cross near an edge, as in a supercell."}, "notes": ["Each mass is that of one parabolic band with as many holes and the same conductivity or Seebeck coefficient.", "The values without an axis are for grains of all orientations side by side. In so low a symmetry the axes are the conductivity's principal ones, which are found anew at each doping and temperature.", "While one sign of carrier conducts, the coefficient depends on how the relaxation time changes with energy, and not on its length. The second set of values has scattering in proportion to the density of states, which in doped crystals missed measurements by more, nearly always falling short, and sometimes had the wrong sign.", "Doping only moves the Fermi level in the static crystal's bands, which is crude at 10²¹ per cm³. Phonon drag and polarons are left out, and whether the crystal can be so doped or so heated isn't calculated.", "The remaining notes are on the crystal's structure and ground state.", "The gap in r²SCAN+rVV10 is typically 20 to 30% too narrow, by our tests."], "caution": "Some of these results are doubtful; see the notes after them.", "values": {"net_doping_per_cm3": [1e+18, 1e+19, 1e+20, 1e+21], "seebeck_coefficient_microvolt_per_K": {"300 K": [717, 518, 320, 129], "600 K": [778, 580, 382, 184], "900 K": [808, 610, 411, 212]}, "seebeck_coefficient_with_scattering_by_density_of_states_microvolt_per_K": {"300 K": [694, 496, 298, 106], "600 K": [754, 556, 357, 161], "900 K": [791, 593, 394, 198]}, "seebeck_coefficient_by_axis_microvolt_per_K": {"best conducting": {"300 K": [717, 519, 320, 128], "600 K": [774, 576, 377, 179], "900 K": [802, 604, 406, 206]}, "second": {"300 K": [711, 513, 315, 127], "600 K": [781, 583, 384, 190], "900 K": [813, 615, 417, 218]}, "third": {"300 K": [726, 528, 330, 140], "600 K": [787, 589, 390, 192], "900 K": [816, 617, 419, 219]}}, "conductivity_over_relaxation_time_1e18_per_ohm_m_s": {"300 K": [0.0089, 0.089, 0.89, 8.6], "600 K": [0.0079, 0.079, 0.79, 7.5], "900 K": [0.0068, 0.068, 0.67, 6.4]}, "conductivity_over_relaxation_time_by_axis_1e18_per_ohm_m_s": {"best conducting": {"300 K": [0.014, 0.14, 1.4, 14], "600 K": [0.013, 0.12, 1.2, 12], "900 K": [0.01, 0.1, 1.0, 9.8]}, "second": {"300 K": [0.0084, 0.084, 0.84, 7.9], "600 K": [0.0074, 0.074, 0.74, 7.0], "900 K": [0.0065, 0.065, 0.64, 6.2]}, "third": {"300 K": [0.0039, 0.039, 0.4, 4.0], "600 K": [0.0038, 0.038, 0.38, 3.7], "900 K": [0.0034, 0.034, 0.34, 3.2]}}, "fermi_level_below_the_valence_band_top_eV": {"300 K": [-0.16, -0.1, -0.03, 0.05], "600 K": [-0.36, -0.24, -0.12, 0.02], "900 K": [-0.58, -0.4, -0.22, -0.03]}, "conductivity_mass_in_electron_masses": {"300 K": [3.2, 3.2, 3.2, 3.3], "600 K": [3.6, 3.6, 3.6, 3.8], "900 K": [4.2, 4.2, 4.2, 4.4]}, "seebeck_mass_in_electron_masses": {"300 K": [5.6, 5.6, 5.6, 5.0], "600 K": [4.5, 4.5, 4.5, 4.2], "900 K": [3.8, 3.8, 3.8, 3.6]}, "highest_power_factor_over_relaxation_time_1e10_W_per_m_K2_s": {"300 K": 15, "600 K": 26, "900 K": 29}, "doping_at_that_power_factor_per_cm3": {"300 K": 6e+20, "600 K": 1e+21, "900 K": 1e+21}, "seebeck_coefficient_at_that_power_factor_microvolt_per_K": {"300 K": 166, "600 K": 184, "900 K": 212}, "gap_of_these_bands_eV": 4.46}, "structure": {"cell": {"a": 4.553, "b": 13, "c": 6.735, "beta": 127.26}, "sites": [["Sb", "4e", 0.1846, 0.1444, 0.1772], ["As", "4e", 0.2801, 0.094, 0.7442], ["O", "4e", 0.0162, 0.5935, 0.6658], ["O", "4e", 0.1369, 0.2102, 0.5687], ["O", "4e", 0.3452, 0.6396, 0.4526]], "relaxed_in": "r²SCAN+rVV10", "starting_structure": "a measured one from the Crystallography Open Database"}, "ground_state": {"method": "r²SCAN+rVV10", "program": "dft", "energy_above_hull_meV_per_atom": 0, "magnetic_order": "none"}, "notes_on_the_results": {"notes": ["The bands are r²SCAN's, corrected by a fit to HSE06's own levels at 37 k-points. Near the edges the fit misses a point that is left out of it by about 3 meV, on average.", "The bands have a gap of 4.46 eV.", "The sums count the calculated bands' states within 1.2 eV of the band edges, with BoltzTraP2's limit on the Fermi function's argument (fd._FD_XMAX) set to 60. For the second set, our script finds the mean squared velocity at each energy in bins of 0.005 meV, on up to eight randomly shifted k-meshes.", "BoltzTraP2 interpolated the bands from 1,494 k-points that symmetry leaves distinct, and misses further points near the edges by about 1 meV. The crystal's lattice planes lie up to 13.0 Å apart, so each k-point near a band edge was put on a line of 16 across the zone, at right angles to those planes. As a check, the sums were repeated with lines of half as many, and with a Fourier series that is smoother from one line to the next, each time with other random shifts. That changes the given tables of Seebeck coefficients and conductivities by 5% or less, with a coefficient's size taken as at least 86 μV/K and at most 500.", "The highest power factor is sought among the dopings of 10¹⁷ to 10²¹ per cm³ that give the coefficient the carriers' own sign, and leave the Fermi level within 0.5 eV of the gap. At 600 and 900 K it is still rising at one of those limits."]}, "run_times": {"this_property": ["r²SCAN single point (20 atoms, 30 k-points): 13 s on 4 vCPUs (AMD EPYC).", "r²SCAN single point (20 atoms, 112 k-points): 9 s on 16 vCPUs (AMD EPYC).", "r²SCAN single point with band energies, 2 runs (20 atoms, 30 k-points): 9 s (bands at 48 k-points) and 10 s (bands at 83 k-points) on 16 vCPUs (AMD EPYC).", "r²SCAN single point with band energies (20 atoms, 30 k-points, bands at 20 k-points): 17 s on 4 vCPUs (AMD EPYC).", "r²SCAN+SOC single point with band energies, 24 runs (20 atoms, 30 k-points): from 18 s (bands at 7 k-points) to 4.5 min (bands at 76 k-points) on 16 vCPUs, summing to 35 min.", "Gaussian-process model of a hybrid's correction to the bands, 3 runs: 1 to 3 s each on 4 vCPUs (AMD EPYC), summing to 6 s.", "HSE06+SOC single point with band energies, 3 runs (20 atoms, 12 k-points, light settings): from 91 s (bands at 9 k-points) to 2.5 min (bands at 12 k-points) on 32 vCPUs (AMD EPYC), summing to 5.8 min.", "BoltzTraP2, band interpolation and Boltzmann transport, 3 runs (20 atoms, 14 bands): from 30 s (794 irreducible k-points) to 55 s (1,494 irreducible k-points) on 4 vCPUs, summing to 2.1 min.", "Together these used 13 vCPU-hours."]}}